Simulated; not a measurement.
{"formula": "MgSc2Se4", "space_group": "Fd-3m", "property": "point defect", "of": {"defect": "interstitial Mg"}, "method": {"name": "r²SCAN supercell at one k-point, searched from several starting structures in PBEsol, corrected for its size, and set against HSE06's band edges", "program": "VASP 6.6.1, with our DFT code for the band edges and the permittivity, and pydefect 0.10.1 for the correction"}, "notes": ["Charges from +2 to 0 were calculated, in a supercell of 56 atoms whose images lie 11.2 Å apart. There, at one mean-value k-point, away from Γ, VASP relaxed nine defect structures with PBEsol, and then, with r²SCAN, the best at each charge that the defect held. A relaxation stops, often at its first step in the second functional, once it is predicted to gain under 4 meV more in the first or 8 meV in the second, and that gain is counted. One that runs out of steps may have up to 50 meV left. The size correction (after Kumagai and Oba) uses a static permittivity of 14.6.", "Only its likeliest places were calculated, so a lower one may have been missed. Only the nearest neighbours are listed, so longer bonds may be left out.", "The remaining notes are on the crystal's structure and ground state.", "The gap in r²SCAN is typically 20 to 30% too narrow, by our tests."], "caution": "Some of these results are doubtful; see the notes after them.", "values": {"host_band_gap_eV": 2.03, "stable_charges": [2, 1, 0], "further_charges_may_be_stable": true, "transition_levels": [{"charges": "+2/+1", "above_valence_band_eV": 1.9, "below_conduction_band_eV": 0.13, "kind": "shallow donor"}, {"charges": "+1/0", "above_valence_band_eV": 2.0, "below_conduction_band_eV": 0.03, "kind": "shallow donor"}], "formation_energy_with_fermi_level_at_valence_band_top_eV": {"+2": -2.02, "+1": -0.12, "0": 1.88}, "formation_energy_with_fermi_level_in_mid_gap_eV": 0.01, "growth_for_these_energies": {"favours_the_defect": "most", "chemical_potentials_from_elements_at_0_K_eV": {"Mg": -0.8}, "in_equilibrium_with": ["solid MgSe from the Materials Project", "solid Sc₃Se₄ (structure by analogy)"]}, "opposite_growth": {"chemical_potentials_from_elements_at_0_K_eV": {"Mg": -2.99}, "in_equilibrium_with": ["elemental Se", "solid Sc₂Se₃ from the Materials Project"], "adds_to_formation_energy_eV": 2.19}}, "structure": {"origin_choice": 2, "cell": {"a": 11.176}, "sites": [["Mg", "8a", 0.125, 0.125, 0.125], ["Sc", "16d", 0.5, 0.5, 0.5], ["Se", "32e", 0.2575, 0.2575, 0.2575]], "relaxed_in": "r²SCAN", "starting_structure": "a calculated one from the Materials Project"}, "ground_state": {"method": "r²SCAN", "program": "our DFT code", "energy_above_hull_meV_per_atom": 0, "magnetic_order": "none"}, "notes_on_the_results": {"notes": ["Aligned by the mean electrostatic potential, HSE06's valence-band top lies 0.25 eV below r²SCAN's, and its conduction-band bottom 0.24 eV above r²SCAN's, whose gap is 1.54 eV with the supercell's settings. Unless it is said below, a deep level stays put while those edges move, so its depth changes by that edge's shift.", "The level (+2/+1) is shallow: no deeper state of its electron was found by a search that began in PBEsol, and a hydrogen-like model with a calculated band mass of 0.52 free-electron masses binds it by roughly 0.13 eV. The level (+1/0) is shallow: no deeper state of its electron was found by a search that began in PBEsol, and a hydrogen-like model with a calculated band mass of 0.52 free-electron masses binds it by roughly 0.033 eV.", "At a charge of +2, it has 6 Se at 2.59 to 3.05 Å and 1 Mg at 3.09 Å, and one Mg atom has moved 2.0 Å away from it.", "At a charge of 0 it or the atoms near it can rearrange, but the best such structure that was found misses being stable by 0.48 eV where it comes nearest: it has 6 Se at 2.77 Å and 2 Mg at 2.84 Å.", "From its element at 0 K, whatever else that would form, it costs 0.79 eV less.", "No run was made at a negative charge, since the search stops where PBEsol shows no level of the defect's own for more electrons, so such a state isn't ruled out.", "With the Fermi level less than 1.01 eV above the valence-band top its energy is below zero, so it would form until it had pushed the Fermi level back.", "The remaining notes are on the crystal's structure and ground state.", "Learned potentials relaxed some other structures of this formula and put them higher, and DFT didn't calculate them, so one may still be lower."], "on_the_method": {"known_error": "This sort of defect wasn't checked systematically, but donors' levels deeper than 0.1 eV were 0.4 eV from measured ones on average, and anion vacancies' 0.6 eV; formation energies were 0.5 eV off for Schottky and Frenkel pairs, nearly all in halides, and a like calculation of neutral oxygen vacancies was 0.8 eV off."}}, "run_times": {"this_property": ["Our DFT code, r²SCAN single point (14 atoms, 3×3×3 k-mesh): 5 s on 4 vCPUs (AMD EPYC 9R45).", "Our DFT code, HSE06 single point (14 atoms, 3×3×3 k-mesh): 29 s on 16 vCPUs (AMD EPYC).", "Our DFT code, r²SCAN single point with band energies (14 atoms, 4×4×4 k-mesh, bands at 4 k-points): 10 s on 4 vCPUs (AMD EPYC).", "Our DFT code, r²SCAN DFPT Γ-point phonons, permittivity and Born charges with their ground state (14 atoms, 4×4×4 k-mesh, further k-points of its own for the field's response): 1.8 min on 4 vCPUs (AMD EPYC 9R45).", "pydefect, finite-size charge corrections, 9 runs: 2 to 3 s each on 4 vCPUs (AMD EPYC), summing to 22 s.", "Its runs, timed or not, include those on the perfect crystal, and any on an element, but not those behind its hull of competing phases."]}}